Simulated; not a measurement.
{"formula": "CaAg2SiF8", "space_group": "P2/m", "property": "effective masses", "method": {"name": "r²SCAN without spin–orbit coupling or phonons, as the bare bands' conductivity masses, averaged over each edge's carriers at 300 K", "program": "The DFT code and BoltzTraP2 26.3.1", "known_error": "We have no test on bands as narrow as its holes', whose masses depend strongly on the functional, and whose real carriers often hop as small polarons, while in our tests the electrons' masses of 12 semiconductors were 8% off HSE06's."}, "notes": ["A carrier's mass is the harmonic mean over directions.", "The distance to the next band is the least at one k-point, among the states within 0.1 eV of the edge.", "Values are capped at 50 mₑ. A heavier mass is only rough, and the interpolation's noise can make it far too light.", "Coordinates of k are in the reciprocal axes of the conventional cell.", "The remaining notes are on the crystal's structure and ground state.", "r²SCAN puts Cu's and Ag's filled d levels too high, so such a compound's gap is typically 1 to 2 eV too narrow, and can close."], "structure": {"cell": {"a": 4.565, "b": 6.586, "c": 5.648, "beta": 93.02}, "sites": [["Ag", "2i", 0, 0.2735, 0], ["Ca", "1g", 0.5, 0, 0.5], ["Si", "1h", 0.5, 0.5, 0.5], ["F", "2m", 0.1132, 0, 0.2552], ["F", "2n", 0.194, 0.5, 0.3241], ["F", "4o", 0.3628, 0.3127, 0.6719]], "relaxed_in": "r²SCAN", "starting_structure": "a calculated one from the Alexandria database"}, "values": {"electron_mass_mₑ": 0.65, "electron_masses_by_direction_mₑ": {"along c": 0.62, "along b": 0.63, "normal to the bc plane": 0.72}, "electron_density_of_states_mass_mₑ": 0.64, "effective_density_of_conduction_states_at_300_K_per_cm3": 1.3e+19, "conduction_bottom_at": "Γ", "distance_to_the_next_conduction_band_eV": 2.89, "hole_mass_mₑ": 8.8, "hole_masses_by_direction_mₑ": {"along b": 3.3, "at 12° from [101]": 27, "at 24° from [10−1]": "over 50"}, "hole_density_of_states_mass_mₑ": 15, "effective_density_of_valence_states_at_300_K_per_cm3": 1.4e+21, "valence_top_at": "zone-boundary point k = (0.5, 0, 0)", "distance_to_the_next_valence_band_eV": 0.2}, "ground_state": {"method": "r²SCAN", "program": "dft", "energy_above_hull_meV_per_atom": 81, "magnetic_order": "none"}, "notes_on_the_results": {"notes": ["Holes, whose edge lies at the zone-boundary point k = (0.5, 0, 0): 3.33 mₑ along b, 27.4 at 12° from [101] and 220 at 24° from [10−1], with a harmonic mean of 8.78. Their density-of-states mass, with all bands and valleys, is 14.6 mₑ. At the edge's own wavevector, the next band lies 0.43 eV lower. Among the states within 0.1 eV of the edge, that vertical distance falls to about 0.20 eV."]}, "run_times": {"this_property": ["r²SCAN single point with band energies, 5 runs (12 atoms, 60 k-points): from 6 s (bands at 160 k-points) to 11 s (bands at 320 k-points) on 16 vCPUs (AMD EPYC), summing to 45 s.", "r²SCAN single point with band energies (12 atoms, 60 k-points, bands at 1 k-point): 7 s on 4 vCPUs (AMD EPYC).", "BoltzTraP2, band interpolation and Boltzmann transport (12 atoms, 4 bands, 523 irreducible k-points): 6 s on 4 vCPUs (AMD EPYC).", "Together these used 13 vCPU-minutes."]}}